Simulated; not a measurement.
{"film": "amorphous SnO₂", "guest": "W", "method": "Plane-wave PAW r²SCAN, at Γ and 330 eV, with one added atom in a few amorphous cells. The cells were quenched by a learned potential, or built by bond switching with an assumed chemistry and annealed by one, and then relaxed by DFT.", "no_result": "At every charge that was tried, r²SCAN left an electron, a hole or a spin away from the guest in most of the cells. Its gap is too narrow, so that needn't be so in the real film.", "run_times": ["a relaxation of the film alone, in r²SCAN at the searches' cutoff, in the DFT code, 2 runs (105 atoms): 21 to 22 s each on 4 vCPUs (AMD EPYC).", "the guest's starting places, by geometry alone, 2 runs: 6 s each on 4 vCPUs (AMD EPYC 9755).", "relaxations with a learned potential, and not DFT, 24 runs (106 atoms): 7 to 24 s each on one shared H100.", "relaxations at each charge, in r²SCAN at the searches' cutoff, in the DFT code, 2 runs (106 atoms): 73 to 102 s each on one H100.", "the free atom in r²SCAN, in the DFT code (1 atoms): 44 s on 8 vCPUs (AMD EPYC).", "the free atom in r²SCAN+rVV10, in the DFT code (1 atoms): 45 s on 8 vCPUs (AMD EPYC).", "the free atom in PBEsol, in the DFT code (1 atoms): 18 s on 8 vCPUs (AMD EPYC).", "the free atom in HSE06, in the DFT code (1 atoms): 46 s on 8 vCPUs (AMD EPYC).", "the free atom in DD-PBE0, in the DFT code (1 atoms): 110 s on 8 vCPUs (AMD EPYC).", "the guest's own crystal, relaxed in r²SCAN, in the DFT code (1 atoms): 10 s on 8 vCPUs (AMD EPYC).", "the guest's own crystal, relaxed in r²SCAN+rVV10, in the DFT code (1 atoms): 9 s on 8 vCPUs (AMD EPYC).", "the guest's own crystal, relaxed in PBEsol, in the DFT code (1 atoms): 8 s on 8 vCPUs (AMD EPYC)."]}